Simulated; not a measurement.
{"property": "capture of carriers at a defect's level", "host": "4H-SiC", "formula": "SiC", "space_group": "P6_3mc", "defect": "an interstitial C next to an interstitial F", "symbol": "C_i–F_i", "level": "(+2/+1)", "method": "Every value is calculated by DFT, and not measured, in our plane-wave PAW DFT code. Each is under its method's name: the screened hybrid HSE06; DD-r²SCAN, which is r²SCAN with a share of 1/ε∞ = 0.151 of unscreened exact exchange; the middle-range hybrid HISS; or plain r²SCAN, whose gap is too narrow. The cell has 160 sites, on r²SCAN's lattice, with a shifted 2×2×2 k-mesh and smooth cutoffs centred on 510 eV (HSE06 and HISS) and 570 eV (DD-r²SCAN and r²SCAN). Each charge's start came from a search of many sites, shapes and spins in r²SCAN and HSE06, on an earlier build. HSE06 relaxed those starts. To find two states that a downhill path joins, one charge's structure is then given the other charge and relaxed. Each method relaxed both states at those spins, and followed each along the line through the minima, with closed shells kept unpolarised. Lower electronic states were searched for at both minima's structures, and not at the other points. The points take a looser SCF tolerance than the default, which moved a test's energy by under 0.2 meV. Where the carrier leaves its orbital on the defect, the difference of the two curves is extended as a straight line. Levels have Kumagai and Oba's correction (Phys. Rev. B 89, 195205), and count from that method's own band edges. The ions beyond the cell are added, as a second vibration that a point charge displaces, to the relaxation energies, Huang–Rhys factors, light, barriers and cross-sections. Cross-sections follow Alkauskas, Yan and Van de Walle (Phys. Rev. B 90, 075202), on each method's anharmonic curves. All take HSE06's electron–phonon coupling with the bands within 26 meV of the edge, uncorrected for the cell's charge, and a point charge's Sommerfeld factor at HSE06's harmonic mean mass. That analysis is by our own code. There is no spin–orbit coupling, dispersion term, vibrational entropy or narrowing of the gap by vibrations.", "lab_check": {"result": "This kind missed most of the marks that were set before it was compared with measurements. Only its levels passed. The figures are HSE06's, mostly for Si, Ge and GaN, and no gate oxide or silicon nitride was checked.", "levels": "Passed in HSE06 and DD-r²SCAN, and missed in the other two. 55 of 57 were found, and missed by 0.13 eV on average (10% of the gap), and by up to 0.67. DD-r²SCAN's missed by 0.13, HISS's by 0.18 and r²SCAN's by 0.28. Differences within a host missed by 0.14 eV, which is 90% of their mean size, though those over 0.2 eV had the right sign in 93% of pairs. The only three in oxides (Ga₂O₃ and ZnO) were all about 0.4 eV too shallow (34 to 71% of their depth). HSE06's gaps of GaN and AlN are 8% too narrow, and the other hybrids' 5 to 16% too wide. Oxides' gaps may be further off.", "relaxation_energies": "Missed. 20 were too large by 0.17 eV on average (53% of the measured mean), as an offset and not a factor, and the other hybrids' were larger still. In GaN about 0.07 eV of that comes from how the measured ones are defined. Changes within a host were good to 28%, and those over 0.1 eV had the right sign in 96% of pairs. Ten phonon energies were 37% too low, largely as they leave out the ions beyond the cell.", "light": "Missed. All 16 energies were too low, by 0.45 eV on average (17%; DD-r²SCAN's missed by 12% and HISS's by 11%) and by up to 1.3 in ZnO, though changes over 0.2 eV within a host all had the right sign. Ten widths in GaN were within 11% on average, but their order was unreliable.", "cross_sections": "Missed badly. 30 of 44 got a value. The 16 that release under three times their relaxation energy were off by a median factor of 10, and by up to 10⁵. The other 14 were off by a median factor of about 6,000, and by up to 10¹⁰ or more, nearly all too low, as were all 7 at attractive centres.", "barriers": "Missed. The cross-sections' own had a value for only 11, which missed by 0.02 eV on average, or as much as their size. Of the 16 classical barriers on the curves, 8 were under 0.1 eV, and the rest were 0.12 to 2.3 eV. So a high barrier or a small cross-section here doesn't show that the real capture is slow."}, "known_error": "A random sample, of 69 levels of 25 defects, was repeated in HSE06 in a cell about twice as large, at one k-point. In gaps over 2 eV the levels moved by 0.3% of the gap on average, the relaxation energies by 1.5% of their mean and the barriers by 5% of theirs. In narrower gaps those were 1.3%, 7% and 27%, the last mostly in a few cases. Cross-sections typically moved under twofold, but at worst by over 10⁵ (in Ge). By the later, fuller set of those repeats, about one in nine distances between the minima, and one in seven Huang–Rhys factors, moved by 10% or more. Searching 26 crossings in all coordinates changed their barriers by about 20% of their mean, and lowered 5 by over 0.1 eV. In a small cell, VASP's HSE06 repeated 172 sums of the two relaxation energies to 0.3% of their mean in the wider gaps, and to 0.5% in the narrower. In one more it ended in another electronic state, and was 55% higher. A barrier that rests on an extended curve is rough. Searching 61 defects again, with three times the random moves, found a lower state at 7 of their 183 stable charges (4%).", "definitions": "Q is the mass-weighted distance along the straight line from the higher charge's minimum (x = 0) to the lower's (x = 1). A charge's relaxation energy is its energy at the other's structure above its own minimum. Its phonon energy is from the cell's curvature along Q about that minimum, and its Huang–Rhys factor counts the phonons in its relaxation. A barrier on the curves is the least classical energy at which the two states meet, with the carrier at its band's edge. Tunnelling or a crossing off the line can make a real activation energy far lower, and a repulsive centre's field adds to it. Marcus's is (released − λ)²/4λ, for the mean relaxation energy λ, where the two are within twofold. A capture is inverted if it releases more than the final charge's relaxation energy. Light's energies are vertical ones, between the level and that band's edge. They're given where they lie in the gap and both charges keep the carrier on the defect, and don't show that it glows. A width is at half height, for a Gaussian. It takes one vibration along the line for all those in the cell, and so is narrower than they would give wherever soft and stiff ones both take part. A cross-section is for direct capture by many phonons alone, into one final structure, and is the coefficient over √(3kT/m), with the density-of-states mass. It leaves out capture through excited or hydrogen-like states, other vibrations, Auger capture and light, so a real one can be far larger. The carrier is taken to be in its band, though many oxides trap holes by themselves. A host's atom between the sites, with an empty site beside it, has sometimes just swung aside by about 1 Å, with its bonds whole. A small v is a vacancy.", "notes_with_values_in_HSE06_unless_they_name_another_method": ["Some of these results are doubtful; see the notes after them."], "band_gap_eV": {"HSE06": 3.14, "DD-r²SCAN": 3.5, "HISS": 3.68, "r²SCAN": 2.61}, "level_above_valence_band_eV": {"HSE06": 1.49, "DD-r²SCAN": 1.67, "HISS": 1.85, "r²SCAN": 1.14}, "distance_between_the_minima_u½Å": {"HSE06": 1.44, "DD-r²SCAN": 1.49, "HISS": 1.51, "r²SCAN": 1.45}, "longest_move_of_an_atom_Å": {"HSE06": 0.26, "DD-r²SCAN": 0.28, "HISS": 0.28, "r²SCAN": 0.27}, "part_of_each_relaxation_energy_from_ions_beyond_the_cell_eV": 0.09, "states": [{"charge": 2, "net_spin_μB": 1, "structure_in_HSE06": "One C lies between the sites, with 2 C at 1.43 to 1.45 Å and 1 Si at 1.72 Å. One C lies between the sites, with 2 C at 1.43 to 1.66 Å and 2 Si at 1.75 to 2.05 Å. One F lies 0.86 Å from a 4-fold site of C, with 2 Si at 1.67 to 1.83 Å. Of the host's other atoms, these have drawn apart: C–Si from 1.89 to 2.69 Å.", "relaxation_energy_eV": {"HSE06": 0.66, "DD-r²SCAN": 0.71, "HISS": 0.78, "r²SCAN": 0.63}, "phonon_energy_meV": {"HSE06": 48, "DD-r²SCAN": 48, "HISS": 50, "r²SCAN": 47}, "Huang_Rhys_factor": {"HSE06": 13.0, "DD-r²SCAN": 14.0, "HISS": 15.0, "r²SCAN": 12.0}}, {"charge": 1, "net_spin_μB": 0, "structure_in_HSE06": "One C lies between the sites, with 2 C at 1.48 to 1.52 Å and 3 Si at 1.71 to 2.21 Å. One C lies between the sites, with 2 C at 1.48 to 1.65 Å and 2 Si at 1.73 to 1.96 Å. One F lies 0.84 Å from a 4-fold site of C, with 2 Si at 1.65 to 1.88 Å. Of the host's other atoms, these have drawn apart: C–Si from 1.89 to 2.59 Å.", "relaxation_energy_eV": {"HSE06": 0.58, "DD-r²SCAN": 0.61, "HISS": 0.64, "r²SCAN": 0.55}, "phonon_energy_meV": {"HSE06": 50, "DD-r²SCAN": 51, "HISS": 52, "r²SCAN": 49}, "Huang_Rhys_factor": {"HSE06": 10.0, "DD-r²SCAN": 11.0, "HISS": 11.0, "r²SCAN": 10.0}}], "electron_capture": {"reaction": "C_i–F_i(+2) + e⁻ → C_i–F_i(+1)", "centre": "attractive", "energy_released_eV": {"HSE06": 1.65, "DD-r²SCAN": 1.83, "HISS": 1.84, "r²SCAN": 1.47}, "barrier_on_the_curves_eV": {"DD-r²SCAN": "not found, as the level stops moving", "HISS": "not found, as the level stops moving"}, "Marcus's_barrier_eV": {"HSE06": 0.43, "DD-r²SCAN": 0.52, "HISS": 0.44, "r²SCAN": 0.33}, "emitted_light_eV": {"HSE06": 1.08, "DD-r²SCAN": 1.22, "HISS": 1.19, "r²SCAN": 0.92}, "its_width_at_0_K_eV": {"HSE06": 0.38, "DD-r²SCAN": 0.38, "HISS": 0.39, "r²SCAN": 0.37}, "absorbed_light_that_frees_the_carrier_eV": {"HSE06": 2.32, "DD-r²SCAN": 2.54, "HISS": 2.62, "r²SCAN": 2.1}, "doubts_on_the_cross_section": "An attractive centre often captures much faster through its hydrogen-like states.", "direct_multiphonon_cross_section_at_300_K_cm²": {"HSE06": 3.8e-19, "r²SCAN": 3.7e-18}, "in_HSE06": {"coupling_eV_per_u½Å": 0.029, "coupling_taken_at": "C_i–F_i(+1)", "Sommerfeld_factor_at_300_K": 19.0, "coefficient_at_300_K_cm³_per_s": 7.5e-12, "cross_section_cm²": {"150 K": 4.2e-19, "450 K": 5.7e-19}, "its_activation_energy_near_300_K_eV": 0.01}}, "hole_capture": {"reaction": "C_i–F_i(+1) + h⁺ → C_i–F_i(+2)", "centre": "repulsive", "energy_released_eV": {"HSE06": 1.49, "DD-r²SCAN": 1.67, "HISS": 1.85, "r²SCAN": 1.14}, "Marcus's_barrier_eV": {"HSE06": 0.3, "DD-r²SCAN": 0.39, "HISS": 0.45, "r²SCAN": 0.13}, "emitted_light_eV": {"HSE06": 0.82, "DD-r²SCAN": 0.97, "HISS": 1.06, "r²SCAN": 0.51}, "its_width_at_0_K_eV": {"HSE06": 0.45, "DD-r²SCAN": 0.46, "HISS": 0.5}, "absorbed_light_that_frees_the_carrier_eV": {"HSE06": 2.06, "DD-r²SCAN": 2.28, "HISS": 2.49, "r²SCAN": 1.68}, "direct_multiphonon_cross_section_at_300_K_cm²": {"HSE06": 3.6e-20, "DD-r²SCAN": 6.4e-21, "HISS": 3.6e-21, "r²SCAN": 9.4e-19}, "its_range_among_the_hybrids_in_decades": 1.0, "in_HSE06": {"coupling_eV_per_u½Å": 0.023, "coupling_taken_at": "C_i–F_i(+2)", "Sommerfeld_factor_at_300_K": 0.0028, "coefficient_at_300_K_cm³_per_s": 3.3e-13, "cross_section_cm²": {"150 K": 3.6e-21, "450 K": 1.5e-19}, "its_activation_energy_near_300_K_eV": 0.09}}, "agreement_between_methods": {"the_level_lies": {"in the gap's lower half": "HSE06, DD-r²SCAN and r²SCAN", "in the gap's upper half": "HISS"}, "the_lower_barrier_on_the_curves_is": {"the hole's": "HSE06 and r²SCAN"}, "the_electron's_capture_is": {"inverted": "HSE06, DD-r²SCAN, HISS and r²SCAN"}, "the_hole's_capture_is": {"inverted": "HSE06, DD-r²SCAN, HISS and r²SCAN"}, "range_of_λ_among_the_hybrids_as_percent_of_its_mean": 14}, "atoms_in_HSE06": {"orbital_that_takes_the_carrier": "By Löwdin's projections at x = 0.5 and one k-point, which can make like atoms differ, it has 37% on C1 (mostly p), 10% on C2 (mostly p) and 8% on C3 (mostly p), and 4% on the half of the atoms that is furthest from the defect.", "bonds_and_near_distances_that_change_most_Å_from_+2_to_+1": ["Si4–C1 2.550 → 2.206", "Si5–C1 2.392 → 2.206", "Si4–C2 2.055 → 1.964", "C3–C1 1.447 → 1.523", "C6–Si4 1.878 → 1.952", "F1–Si2 1.825 → 1.883"], "columns": "atom | place at x = 0, in Å from the defect's middle | move to x = 1, in Å | moments at x = 0 and 1, in μB | Bader charges likewise", "nearest_atoms": ["C1 | 0.08 0.64 0.82 | 0.23 -0.12 -0.01 | 0.32 0.00 | -0.92 -1.25", "C2 | -0.34 -0.71 0.62 | 0.00 -0.09 0.02 | 0.09 0.00 | -1.25 -1.39", "F1 | 0.26 0.07 -1.44 | -0.03 -0.04 -0.01 | 0.00 0.00 | -0.96 -0.96", "C3 | 0.06 1.32 2.10 | 0.02 0.00 -0.01 | 0.08 0.00 | -2.04 -2.17", "C4 | -1.32 -1.21 1.86 | -0.03 0.00 0.02 | 0.01 0.00 | -2.25 -2.25", "Si1 | 0.07 -0.28 -3.06 | 0.00 -0.01 0.00 | 0.00 0.00 | 2.96 2.97", "Si2 | 0.10 1.66 -0.56 | -0.01 -0.03 0.09 | 0.05 0.00 | 2.98 2.95", "Si3 | -1.75 -1.39 -0.17 | -0.01 0.01 -0.01 | 0.04 0.00 | 2.82 2.81", "Si5 | 1.68 0.49 2.59 | -0.02 0.00 -0.04 | 0.05 0.00 | 2.87 2.91", "Si6 | -1.53 0.54 2.62 | 0.01 0.02 -0.03 | 0.03 0.00 | 2.87 2.87", "C5 | 0.06 1.52 -3.40 | 0.00 -0.01 0.00 | 0.00 0.00 | -2.86 -2.87", "C6 | 1.57 -2.99 -0.70 | 0.00 0.04 0.01 | 0.01 0.00 | -2.83 -2.81", "C7 | 1.64 0.53 4.44 | 0.01 0.00 -0.01 | 0.03 0.00 | -2.87 -2.88"]}, "curves_in_HSE06": {"columns": "x | Q in u½Å | the cell's energy in eV above its own minimum, of C_i–F_i(+2) | of C_i–F_i(+1). Brackets mark a point that the curve leaves out, as one charge's electrons are changing their state there or before it, and a dash one that wasn't obtained.", "points": ["-2.07 | -2.98 | 2.622 | (3.707)", "-1.56 | -2.24 | 1.423 | (2.527)", "-1.03 | -1.49 | 0.606 | 1.647", "-0.49 | -0.71 | 0.137 | 0.973", "0.00 | 0.00 | 0.000 | 0.487", "0.25 | 0.36 | 0.036 | 0.291", "0.50 | 0.72 | 0.143 | 0.138", "0.75 | 1.08 | 0.323 | 0.037", "1.00 | 1.44 | 0.575 | 0.000", "1.50 | 2.15 | 1.290 | 0.176", "1.89 | 2.73 | 2.104 | 0.645", "2.26 | 3.25 | (3.146) | 1.452", "2.60 | 3.75 | (4.506) | 2.664"]}, "host_crystal": {"primitive_cell_Å": ["3.0779 0.0000 0.0000", "-1.5390 2.6655 0.0000", "0.0000 0.0000 10.0772"], "supercell_matrix": [[0, 4, 0], [2, -1, -1], [-5, -2, 0]], "nearest_image_Å": 12.3, "means_over_directions_in_r²SCAN": {"optical_permittivity": 6.64, "static_permittivity": 10.0, "mean_longitudinal_optical_phonon_meV": 121}, "masses_of_one_band_and_valley_in_HSE06": {"electron": {"density_of_states": 0.35, "harmonic_mean": 0.34}, "hole": {"density_of_states": 1.6, "harmonic_mean": 0.68}}}, "notes_on_the_results": {"notes_with_values_in_HSE06_unless_they_name_another_method": ["C_i–F_i(+2) is never the lowest charge (a negative U), by at least 0.41 eV: +3 and +1 are equal at 0.67 eV from the valence band's edge.", "This C_i–F_i(+1) lies 1.22 eV above the lowest that was found at that charge, and so is metastable. The level between the two charges' lowest states is at 0.26 eV from the valence band's edge.", "In DD-r²SCAN and HISS the level stops moving along the line before it reaches the conduction band. An excited state, which an extended curve may follow, or other motions could still take it there, so this doesn't show that electrons are captured slowly."]}, "run_times": ["HSE06 relaxation and search for lower electronic states in our DFT code, 4 runs (162 atoms): 26 to 40 s each on one H100.", "HSE06 in our DFT code: both charges' relaxations, the points of both curves, and the searches for lower electronic states (162 atoms): 200 s on one H100.", "HSE06 relaxation of the perfect supercell, and band edges in the primitive cell, in our DFT code (160 atoms): 17 s on one H200.", "HSE06 electron–phonon couplings with the band edges in our DFT code (162 atoms): 153 s on one H100.", "DD-r²SCAN in our DFT code: both charges' relaxations, the points of both curves, and the searches for lower electronic states (162 atoms): 316 s on one H100.", "DD-r²SCAN relaxation of the perfect supercell, and band edges in the primitive cell, in our DFT code (160 atoms): 17 s on one H200.", "HISS in our DFT code: both charges' relaxations, the points of both curves, and the searches for lower electronic states (162 atoms): 283 s on one H100.", "HISS relaxation of the perfect supercell, and band edges in the primitive cell, in our DFT code (160 atoms): 24 s on one H200.", "r²SCAN in our DFT code: both charges' relaxations, the points of both curves, and the searches for lower electronic states (162 atoms): 1,467 s on 32 vCPUs (AMD EPYC 9755).", "r²SCAN relaxation of the perfect supercell, and band edges in the primitive cell, in our DFT code (160 atoms): 28 s on 32 vCPUs (AMD EPYC)."]}